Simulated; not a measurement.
{"formula": "RbMnHP3O10", "space_group": "C2/c", "property": "electric field gradients and quadrupole couplings", "method": {"name": "r²SCAN+U (U = 1.7 eV on Mn)", "program": "dft", "known_error": "In our tests on 74 crystals, none a known magnet or with a U, 83 quadrupole couplings lay typically 10% from the measured ones, but small ones can be far off, and in four salts with nearly degenerate d orbitals Fe's Mössbauer splittings were mostly 1.6 to 3 times too large."}, "notes": ["The gradients are for atoms at rest. Vzz is the tensor's principal value of largest size. A coupling is the size of eQVzz/h, for the isotope's tabulated quadrupole moment Q (Stone, IAEA, INDC(NDS)-0833, 2021). A site's number counts its element's sites in the structure's order.", "The gradients are those of the magnetic state, whose order, uneven filling of the orbitals or slight distortion can give a site a gradient or an asymmetry that the structure's symmetry forbids. Where it makes a site's atoms differ, the largest is given. An NQR line leaves out the hyperfine field of that order, which would split it.", "Our tests had no ²H. Where water or a CH₃, NH₃ or NH₄ group turns, a measured coupling is an average, and can be far smaller.", "The remaining notes are on the crystal's structure and ground state.", "In our tests on oxides, the gap in r²SCAN with a U missed measured ones by 0.5 eV on average, and was about as often too wide as too narrow.", "r²SCAN+U can choose the wrong magnetic order, or give one to a crystal that really has none."], "caution": "The crystal's structure or ground state is in some doubt; see the notes after the results.", "values": {"sites": {"Rb": {"Vzz_1e21_V_per_m2": 6.05, "asymmetry": 0.18, "isotope": "87Rb", "quadrupole_coupling_size_MHz": 19.5, "highest_NQR_line_MHz": 9.82}, "Mn": {"Vzz_1e21_V_per_m2": -6.37, "asymmetry": 0.49, "Vzz_axis": "at 87° to its shortest bond (to O)", "isotope": "55Mn", "quadrupole_coupling_size_MHz": 50.8, "highest_NQR_line_MHz": 14.6}, "H": {"Vzz_1e21_V_per_m2": 0.59, "asymmetry": 0.51, "isotope": "2H", "quadrupole_coupling_size_MHz": 0.041, "highest_NQR_line_MHz": 0.036}, "P1": {"Vzz_1e21_V_per_m2": -7.23, "asymmetry": 0.54}, "P2": {"Vzz_1e21_V_per_m2": 5.15, "asymmetry": 0.17}, "O1": {"Vzz_1e21_V_per_m2": 8.42, "asymmetry": 0.31, "isotope": "17O", "quadrupole_coupling_size_MHz": 5.21, "highest_NQR_line_MHz": 1.54}, "O2": {"Vzz_1e21_V_per_m2": 13.2, "asymmetry": 0.4, "isotope": "17O", "quadrupole_coupling_size_MHz": 8.17, "highest_NQR_line_MHz": 2.38}, "O3": {"Vzz_1e21_V_per_m2": 9.54, "asymmetry": 0.56, "isotope": "17O", "quadrupole_coupling_size_MHz": 5.9, "highest_NQR_line_MHz": 1.68}, "O4": {"Vzz_1e21_V_per_m2": 9.92, "asymmetry": 0.63, "isotope": "17O", "quadrupole_coupling_size_MHz": 6.14, "highest_NQR_line_MHz": 1.73}, "O5": {"Vzz_1e21_V_per_m2": 10.3, "asymmetry": 0.31, "isotope": "17O", "quadrupole_coupling_size_MHz": 6.4, "highest_NQR_line_MHz": 1.88}}}, "structure": {"cell": {"a": 12.243, "b": 8.357, "c": 9.127, "beta": 109.05}, "sites": [["Rb", "4e", 0, 0.0572, 0.25], ["Mn", "4c", 0.25, 0.25, 0], ["H", "4d", 0.25, 0.25, 0.5], ["P", "4e", 0, 0.6292, 0.25], ["P", "8f", 0.2067, 0.4368, 0.2942], ["O", "8f", 0.066, 0.2801, 0.892], ["O", "8f", 0.0839, 0.488, 0.6984], ["O", "8f", 0.179, 0.2995, 0.3855], ["O", "8f", 0.2168, 0.0662, 0.1047], ["O", "8f", 0.2383, 0.1122, 0.8247]], "relaxed_in": "r²SCAN+U (U = 1.7 eV on Mn)", "starting_structure": "a calculated one from the Materials Project"}, "ground_state": {"method": "r²SCAN+U", "program": "dft", "energy_above_hull_meV_per_atom": 0, "magnetic_order": "ferromagnetic", "kind_of_order_is_decided_in_this_method": false}, "notes_on_the_results": {"notes": ["By Löwdin's projections, Mn's d orbitals hold 4.91 electrons, and dxy + dx²−y² − (dxz + dyz)/2 − dz² is −0.46, with z along the axis of Vzz. These counts move charge from anions to cations, so they compare only between sites with like neighbours, and to about 0.03 electron. A positive imbalance makes Vzz more positive, but uneven p orbitals, which aren't counted, often outweigh it.", "The remaining notes are on the crystal's structure and ground state.", "The magnetic order is undecided, since the lowest states are too close to rank with confidence.", "The electrons with a U may settle in several states, and this is the lowest that a search found in this cell."]}, "run_times": {"this_property": ["r²SCAN+U single point with electric field gradients (32 atoms, 96 k-points, spin-polarised): 42 s on 16 vCPUs (AMD EPYC).", "r²SCAN+U single point (32 atoms, 96 k-points, spin-polarised): 56 s on 16 vCPUs (AMD EPYC).", "Together these used 26 vCPU-minutes."]}}